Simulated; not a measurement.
{"formula": "RhAuAl2", "space_group": "Amm2", "property": "electric field gradients and quadrupole couplings", "method": {"name": "r²SCAN", "program": "dft", "known_error": "These runs use's own PAW data, which differ from the ground state's."}, "notes": ["The gradients are for atoms at rest. Vzz is the tensor's principal value of largest size. A coupling is the size of eQVzz/h, for the isotope's tabulated quadrupole moment Q (Stone, IAEA, INDC(NDS)-0833, 2021). A site's number counts its element's sites in the structure's order.", "Spin–orbit coupling is left out, which can move the gradients at and beside Au. In our tests it moved some heavy elements' by next to nothing, and Bi's in Bi₂Se₃ by over half."], "caution": "Some of these results are doubtful; see the notes after them.", "values": {"sites": {"Rh": {"Vzz_1e21_V_per_m2": -4.28, "asymmetry": 0.69}, "Au": {"Vzz_1e21_V_per_m2": 12.8, "asymmetry": 0.78, "Vzz_axis": "along b", "isotope": "197Au", "quadrupole_coupling_size_MHz": 169, "highest_NQR_line_MHz": 92.9}, "Al1": {"Vzz_1e21_V_per_m2": 1.14, "asymmetry": 0.91, "isotope": "27Al", "quadrupole_coupling_size_MHz": 4.04, "highest_NQR_line_MHz": 1.08}, "Al2": {"Vzz_1e21_V_per_m2": 0.6, "asymmetry": 0.38, "isotope": "27Al", "quadrupole_coupling_size_MHz": 2.14, "highest_NQR_line_MHz": 0.625}}}, "structure": {"cell": {"a": 2.907, "b": 3.048, "c": 13.826}, "sites": [["Rh", "2a", 0, 0, 0], ["Au", "2a", 0, 0, 0.2277], ["Al", "2b", 0.5, 0, 0.3899], ["Al", "2b", 0.5, 0, 0.6059]], "relaxed_in": "r²SCAN", "starting_structure": "a calculated one from the Alexandria database"}, "ground_state": {"method": "r²SCAN", "program": "dft", "energy_above_hull_meV_per_atom": 84, "magnetic_order": "none"}, "notes_on_the_results": {"notes": ["By Löwdin's projections in the DFT code, Au's d orbitals hold 9.60 electrons, and dxy + dx²−y² − (dxz + dyz)/2 − dz² is −0.05, with z along the axis of Vzz. These counts move charge from anions to cations, so they compare only between sites with like neighbours, and to about 0.03 electron. A positive imbalance makes Vzz more positive, but uneven p orbitals, which aren't counted, often outweigh it.", "The gradient at Au is less sure than the known error says. Those of linear gold(I) were 11 to 38% too small, and those of square-planar gold(III) up to 1.9 mm/s off, most of all where the measured one is near zero.", "At Rh, Al1 and Al2, a coarser mesh of k-points may change the gradient by up to a quarter, or by 0.04 × 10²¹ V/m² where it is small.", "Where the asymmetry is near 1, Vzz's sign and axis say little."]}, "run_times": {"this_property": ["r²SCAN single point with electric field gradients (4 atoms, 16,704 k-points): 3.7 min on 4 vCPUs (Intel Xeon).", "r²SCAN single point with electric field gradients on a coarser k-mesh as a check (4 atoms, 6,400 k-points): 53 s on 4 vCPUs (Intel Xeon).", "r²SCAN single point (4 atoms, 3,648 k-points): 39 s on 4 vCPUs (Intel Xeon).", "Together these used 21 vCPU-minutes."]}}